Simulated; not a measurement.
{"formula": "LaRu4P12", "space_group": "Im-3", "property": "relaxed structure and ground state", "method": {"name": "PBE", "program": "dft", "in_general": "The crystal is relaxed with density functional theory in a plane-wave PAW code, using PBE, a GGA functional, with spin. DFT starts from a learned potential's guess (PET-MAD or PET-OMat) where that lies near the starting structure, and from the starting structure too where the guess goes far. A few collinear magnetic orders are tried wherever a moment survives, and the relaxation keeps the starting symmetry unless such an order lowers it. All this is at 0 K, for perfectly ordered crystals, without zero-point energy, spin–orbit coupling, a Hubbard U or long-range dispersion forces."}, "values": {"volume_Å3_per_atom": 15.68, "density_g_per_cm3": 5.7, "formation_energy_eV_per_atom": -0.713, "band_gap_eV": 0.0, "magnetic_order": "none"}, "structure": {"cell": {"a": 8.109}, "sites": [["La", "2a", 0, 0, 0], ["Ru", "8c", 0.25, 0.25, 0.25], ["P", "24g", 0, 0.1444, 0.3579]], "relaxed_in": "PBE", "starting_structure": "a calculated one from the Materials Project", "before_relaxation": {"space_group": "Im-3", "cell": {"a": 8.08}, "sites": [["La", "2a", 0, 0, 0], ["Ru", "8c", 0.25, 0.25, 0.25], ["P", "24g", 0, 0.1437, 0.3586]]}}, "notes_on_the_results": {"notes": ["Relaxed LaRu₄P₁₂: space group Im-3, 17 atoms in the primitive cell, 15.68 Å³ per atom, 5.70 g/cm³", "Neighbours: La has 12 P at 3.13 Å and 8 Ru at 3.51 Å. Ru has 6 P at 2.37 Å and 2 La at 3.51 Å [RuP₆ octahedron, angles 82 to 98°]. P has 2 P at 2.30 and 2.34 Å, 2 Ru at 2.37 Å and 1 La at 3.13 Å.", "Formation energy: −0.713 eV per atom, from double hcp La (space group P6_3/mmc), hcp Ru (space group P6_3/mmc) and black P (space group Cmce; measured enthalpies usually start from red P or else from white P, which lies higher).", "Magnetism: no moments survive from a start with parallel spins.", "Band gap (PBE): none, so it is a metal. The density of states at the Fermi level, averaged over about 0.1 eV, is 0.28 per eV per atom."]}, "run_times": {"this_calculation": ["PBE single point, 4 runs (17 atoms): from 4 s (5×5×5 k-mesh, light settings) to 16 s (7×7×7 k-mesh) on 4 vCPUs, summing to 31 s.", "PBE relaxation (17 atoms, 6×6×6 k-mesh, 5 steps): 11 s on 16 vCPUs (AMD EPYC).", "PBE single point with band energies (17 atoms, 6×6×6 k-mesh, bands at 57 k-points): 11 s on 4 vCPUs (AMD EPYC).", "Together these used 5.7 vCPU-minutes."]}}